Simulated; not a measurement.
{"formula": "Cs3Y2(NH2)9", "space_group": "R-3c", "property": "electronic permittivity and Born charges", "method": {"name": "HSE06 perturbation theory, with the ions held, on the structure from r²SCAN", "program": "dft", "known_error": "In our tests of HSE06 on 19 crystals without moments, the electronic permittivity was typically 2% from the measured one, and at worst 35% too low, but no tested crystal was molecular or hydrogen-bonded."}, "notes": ["The indices and the reflectance, at normal incidence, hold well below the gap and above the vibrations, and the polarisability is by Clausius and Mossotti's relation. A single permittivity is a mean over directions, and the single index and the reflectance follow from the mean electronic permittivity. The principal indices are listed lowest first, and the birefringence is their spread.", "Tensors have x along a and y in the plane of a and b, and a Born tensor is that of the atom at its site's listed position, with a row for each direction of the field. An element's sites are numbered in the structure's order.", "The remaining notes are on the crystal's structure and ground state.", "The gap in r²SCAN is typically 20 to 30% too narrow, by our tests."], "caution": "Some of these results are doubtful; see the notes after them.", "structure": {"cell": {"a": 12.232, "c": 18.064}, "sites": [["Cs", "18e", 0.3586, 0, 0.25], ["Y", "12c", 0, 0, 0.1537], ["N", "18e", 0.8564, 0, 0.25], ["N", "36f", 0.0068, 0.163, 0.4152], ["H", "36f", -0.0051, 0.2388, 0.4088], ["H", "36f", 0.0495, 0.1748, 0.4653], ["H", "36f", 0.0732, 0.2319, 0.7604]], "relaxed_in": "r²SCAN", "starting_structure": "a calculated one from the Materials Project"}, "values": {"electronic_permittivity": 2.86, "refractive_index": 1.69, "principal_refractive_indices": [1.691, 1.693, 1.693], "birefringence": 0.002, "reflectance_below_the_gap": 0.066, "electronic_polarisability_Å3_per_formula_unit": 35.7, "electronic_permittivity_tensor": [[2.87, 0, 0], [0, 2.87, 0], [0, 0, 2.86]], "born_charges_e": [{"site": "Cs", "mean": 1.3, "tensor": [[1.27, 0, 0], [0, 1.46, 0.01], [0, -0.02, 1.16]]}, {"site": "Y", "mean": 3.3, "tensor": [[3.15, -0.03, 0], [0.03, 3.15, 0], [0, 0, 3.61]]}, {"site": "N1", "mean": -1.42, "tensor": [[-1.41, 0, 0], [0, -0.89, -0.08], [0, -0.13, -1.95]]}, {"site": "N2", "mean": -1.44, "tensor": [[-1.5, -0.1, 0.27], [-0.01, -1.46, -0.15], [0.34, -0.18, -1.38]]}, {"site": "H1", "mean": 0.11, "tensor": [[0.2, 0.25, -0.02], [0.23, -0.05, -0.08], [-0.06, -0.06, 0.18]]}, {"site": "H2", "mean": 0.16, "tensor": [[0.24, 0.03, -0.05], [0, 0.12, -0.12], [-0.03, -0.14, 0.11]]}, {"site": "H3", "mean": 0.14, "tensor": [[0.17, -0.07, -0.03], [-0.04, -0.03, -0.09], [-0.03, -0.1, 0.28]]}]}, "ground_state": {"method": "r²SCAN", "program": "dft", "energy_above_hull_meV_per_atom": 0, "magnetic_order": "none"}, "notes_on_the_results": {"notes": ["Those differ slightly, which adds to the error of any difference between the runs, and can by itself fail a check.", "The field's k-mesh was a little too coarse. So HSE06's response is corrected by two thirds of the change that r²SCAN shows from that mesh to a converged one, since HSE06's electronic permittivity changed by about that share in our tests. Uncorrected, the mean electronic permittivity is 2.84.", "The structure's stability wasn't tested in HSE06. In r²SCAN a vibration at Γ is imaginary, at 225i cm⁻¹."]}, "run_times": {"this_property": ["HSE06 single point (64 atoms, 4 k-points): 17 s on 16 vCPUs (Intel Xeon).", "HSE06 DFPT permittivity and Born charges with their ground state (64 atoms, 4 k-points): 13 min on 32 vCPUs (Intel Xeon).", "r²SCAN DFPT permittivity and Born charges with their ground state (64 atoms, 4 k-points): 51 s on 16 vCPUs (Intel Xeon).", "r²SCAN DFPT permittivity and Born charges with their ground state (64 atoms, 3×3×3 k-mesh, further k-points of its own for the field's response): 51 s on 16 vCPUs (Intel Xeon).", "Together these used 7.5 vCPU-hours."]}}